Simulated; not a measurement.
{"material": "Cd(0001) on HfSi(111) (FeB structure)", "family": "metal films on silicides and a germanide", "design": {"metal": "Cd(0001)", "substrate": "HfSi(111)"}, "interface": "Cd(0001) on HfSi(111) (FeB structure)", "metal_structure": "hcp", "model": "A clean film on a clean face, at 0 K. It is strained to a common cell with at least six of its atoms to a layer, and never to a smaller one or a multiple of that, even where the two lattices match, so it usually meets the face at many different sites. The work of adhesion is the work to part them, or twice the metal's surface energy if that is less. The contact angle follows from it by the Young–Dupré equation.", "method": "r²SCAN+rVV10 with PAW at 450 eV, in the DFT code. The learned potential PET-MAD searched for the face's reconstruction and the film's placing, and DFT relaxed the lowest that it found, with the ceramic's lower half held and the film's outer layers rigid. There is no dipole correction. Each material's crystal and surface energy, and an insulator's band edges, were calculated once beforehand, and aren't among this design's timed runs.", "check_against_measurements": {"summary": "No measurement of wetting was found for these crystals, so the values are unchecked. On insulating oxides and halides, the same method's changes were 0.73 J/m² off, against 0.84 for predicting none.", "properties": {}}, "work_of_adhesion_J_per_m2": 0.92, "work_to_part_J_per_m2": 1.43, "work_to_part_before_sides_relax_J_per_m2": 1.85, "work_to_part_by_PET_MAD_J_per_m2": 1.25, "given_back_as_sides_relax_J_per_m2": {"film": 0.35, "ceramic": 0.06}, "contact_angle_degrees": 0, "metal_surface_energy_J_per_m2": 0.46, "ceramic_surface_energy_mean_of_both_faces_J_per_m2": 2.16, "first_layer_above_highest_ceramic_atom_angstrom": 1.83, "first_layer_to_nearest_ceramic_atom": {"Cd–Si": {"least_angstrom": 2.61, "mean_angstrom": 2.99, "film_atoms": 13, "film_atoms_near_the_least": 9, "near_means_within_angstrom": 0.35}, "Cd–Hf": {"least_angstrom": 2.97, "mean_angstrom": 3.33, "film_atoms": 13, "film_atoms_near_the_least": 8, "near_means_within_angstrom": 0.35}}, "in_the_top_angstrom_of_a_cell_of_the_bare_face": "2 Si and 1 Hf", "area_angstrom2": 96.5, "film_principal_strains": [0.0208, -0.0476], "angle_as_laid_between_film_shortest_in_plane_bond_and_face_shortest_repeat_degrees": 23.7, "k_mesh": [4, 2, 1], "crystals": ["HfSi is indexed in Pnma, with a = 6.851 Å, b = 3.763 Å, c = 5.215 Å, as DFT relaxed it. It started from the Crystallography Open Database's entry 1538648, which PET-MAD relaxed first."], "structure_relaxed_by_PET_MAD": {"cell_angstrom": [[-7.817, 0.0, 0.0], [3.624, -12.342, 0.0], [0.0, 0.0, 29.446]], "elements": ["Si", "Si", "Hf", "Hf", "Si", "Si", "Hf", "Hf", "Hf", "Hf", "Si", "Si", "Hf", "Hf", "Si", "Si", "Si", "Si", "Hf", "Hf", "Si", "Si", "Hf", "Hf", "Hf", "Hf", "Si", "Si", "Hf", "Hf", "Si", "Si", "Si", "Si", "Hf", "Hf", "Si", "Si", "Hf", "Hf", "Hf", "Hf", "Si", "Si", "Hf", "Hf", "Si", "Si", "Cd", "Cd", "Cd", "Cd", "Cd", "Cd", "Cd", "Cd", "Cd", "Cd", "Cd", "Cd", "Cd", "Cd", "Cd", "Cd", "Cd", "Cd", "Cd", "Cd", "Cd", "Cd", "Cd", "Cd", "Cd", "Cd", "Cd", "Cd", "Cd", "Cd", "Cd", "Cd", "Cd", "Cd", "Cd", "Cd", "Cd", "Cd", "Cd", "Cd", "Cd", "Cd", "Cd", "Cd", "Cd", "Cd", "Cd", "Cd", "Cd", "Cd", "Cd", "Cd"], "positions_angstrom": [[-1.683, -0.464, 5.5], [0.129, -6.635, 5.5], [-0.588, -12.305, 6.208], [-2.4, -6.134, 6.208], [-4.571, -4.64, 6.098], [-2.759, -10.811, 6.098], [-2.455, -2.816, 6.578], [-0.644, -8.987, 6.578], [0.598, -4.265, 6.808], [2.41, -10.435, 6.808], [-5.105, -2.407, 6.83], [-3.293, -8.578, 6.83], [-7.303, -0.835, 7.178], [-5.491, -7.006, 7.178], [-2.038, -0.524, 7.841], [-0.227, -6.695, 7.841], [-1.606, -4.717, 8.232], [0.206, -10.888, 8.232], [-4.214, -4.425, 8.848], [-2.402, -10.596, 8.848], [-6.431, -2.893, 8.978], [-4.62, -9.064, 8.978], [-4.224, -1.077, 9.264], [-2.412, -7.248, 9.264], [-1.194, -2.42, 9.579], [0.611, -8.603, 9.555], [-6.826, -0.653, 9.854], [-5.006, -6.82, 9.825], [0.608, -5.267, 9.959], [2.419, -11.444, 9.993], [-1.99, -4.938, 10.6], [-0.196, -11.123, 10.602], [-3.392, -3.002, 10.977], [-1.583, -9.187, 10.978], [-5.972, -2.682, 11.62], [-4.155, -8.848, 11.633], [-0.373, -1.125, 11.931], [1.451, -7.283, 11.808], [-4.18, -5.5, 12.028], [-2.397, -11.64, 12.071], [-3.027, -0.693, 12.328], [-1.146, -6.872, 12.254], [1.026, -5.029, 12.653], [2.78, -11.193, 12.736], [-1.199, -3.556, 12.745], [0.604, -9.674, 12.679], [-3.762, -3.17, 13.32], [-2.046, -9.225, 13.35], [-5.989, -10.139, 15.636], [-3.279, -9.056, 15.925], [-8.214, -8.272, 15.389], [-6.446, -13.168, 15.419], [-3.764, -11.91, 15.083], [-8.598, -11.232, 14.879], [-3.973, -14.948, 15.688], [-1.751, -13.784, 14.39], [-4.404, -17.795, 15.082], [-1.628, -16.891, 15.262], [-6.685, -16.022, 15.824], [-1.895, -19.84, 14.429], [0.702, -18.762, 14.662], [-7.191, -11.522, 18.224], [-4.419, -10.627, 18.285], [-9.518, -9.702, 18.442], [-7.563, -14.349, 18.232], [-4.764, -13.446, 18.283], [-2.013, -12.542, 17.445], [-5.167, -16.378, 18.53], [-2.451, -15.312, 18.424], [-5.701, -19.116, 17.684], [-2.875, -18.198, 17.692], [-0.171, -17.221, 18.217], [-6.88, -8.618, 18.394], [-0.559, -20.016, 18.458], [-6.171, -10.275, 21.161], [-3.443, -9.326, 21.161], [-8.532, -8.376, 21.161], [-6.537, -13.123, 21.161], [-3.81, -12.174, 21.161], [-8.899, -11.224, 21.161], [-4.176, -15.022, 21.161], [-1.448, -14.072, 21.161], [-4.542, -17.87, 21.161], [-1.815, -16.921, 21.161], [-6.904, -15.971, 21.161], [-2.181, -19.769, 21.161], [0.547, -18.819, 21.161], [-7.202, -11.541, 23.946], [-4.475, -10.592, 23.946], [-9.564, -9.642, 23.946], [-7.569, -14.389, 23.946], [-4.841, -13.44, 23.946], [-2.113, -12.49, 23.946], [-5.207, -16.288, 23.946], [-2.48, -15.338, 23.946], [-5.574, -19.136, 23.946], [-2.846, -18.186, 23.946], [-0.118, -17.237, 23.946], [-6.836, -8.693, 23.946], [-0.485, -20.085, 23.946]]}, "structure_relaxed_by_DFT": {"cell_angstrom": [[-7.817, 0.0, 0.0], [3.624, -12.342, 0.0], [0.0, 0.0, 29.446]], "elements": ["Si", "Si", "Hf", "Hf", "Si", "Si", "Hf", "Hf", "Hf", "Hf", "Si", "Si", "Hf", "Hf", "Si", "Si", "Si", "Si", "Hf", "Hf", "Si", "Si", "Hf", "Hf", "Hf", "Hf", "Si", "Si", "Hf", "Hf", "Si", "Si", "Si", "Si", "Hf", "Hf", "Si", "Si", "Hf", "Hf", "Hf", "Hf", "Si", "Si", "Hf", "Hf", "Si", "Si", "Cd", "Cd", "Cd", "Cd", "Cd", "Cd", "Cd", "Cd", "Cd", "Cd", "Cd", "Cd", "Cd", "Cd", "Cd", "Cd", "Cd", "Cd", "Cd", "Cd", "Cd", "Cd", "Cd", "Cd", "Cd", "Cd", "Cd", "Cd", "Cd", "Cd", "Cd", "Cd", "Cd", "Cd", "Cd", "Cd", "Cd", "Cd", "Cd", "Cd", "Cd", "Cd", "Cd", "Cd", "Cd", "Cd", "Cd", "Cd", "Cd", "Cd", "Cd", "Cd"], "positions_angstrom": [[-1.683, -0.464, 5.5], [0.129, -6.635, 5.5], [-0.588, -12.305, 6.208], [-2.4, -6.134, 6.208], [-4.571, -4.64, 6.098], [-2.759, -10.811, 6.098], [-2.455, -2.816, 6.578], [-0.644, -8.987, 6.578], [0.598, -4.265, 6.808], [2.41, -10.435, 6.808], [-5.105, -2.407, 6.83], [-3.293, -8.578, 6.83], [-7.303, -0.835, 7.178], [-5.491, -7.006, 7.178], [-2.038, -0.524, 7.841], [-0.227, -6.695, 7.841], [-1.606, -4.717, 8.232], [0.206, -10.888, 8.232], [-4.214, -4.425, 8.848], [-2.402, -10.596, 8.848], [-6.431, -2.893, 8.978], [-4.62, -9.064, 8.978], [-4.224, -1.077, 9.264], [-2.412, -7.248, 9.264], [-1.189, -2.427, 9.563], [0.618, -8.606, 9.552], [-6.827, -0.648, 9.851], [-5.002, -6.812, 9.819], [0.606, -5.27, 9.941], [2.418, -11.448, 9.974], [-1.997, -4.948, 10.6], [-0.188, -11.139, 10.606], [-3.394, -2.991, 10.989], [-1.578, -9.183, 10.99], [-5.983, -2.684, 11.612], [-4.163, -8.84, 11.631], [-0.378, -1.124, 11.928], [1.449, -7.277, 11.811], [-4.193, -5.488, 12.017], [-2.404, -11.636, 12.059], [-3.029, -0.702, 12.349], [-1.14, -6.879, 12.257], [1.018, -5.033, 12.65], [2.793, -11.218, 12.746], [-1.206, -3.565, 12.727], [0.608, -9.687, 12.673], [-3.752, -3.174, 13.36], [-2.056, -9.243, 13.351], [-6.01, -10.111, 15.63], [-3.265, -9.04, 15.947], [-8.2, -8.242, 15.304], [-6.498, -13.129, 15.536], [-3.804, -11.888, 15.122], [-8.632, -11.242, 14.858], [-4.004, -14.88, 15.658], [-1.834, -13.755, 14.269], [-4.408, -17.75, 15.075], [-1.644, -16.86, 15.306], [-6.675, -16.01, 15.835], [-1.861, -19.828, 14.395], [0.719, -18.743, 14.597], [-7.239, -11.542, 18.223], [-4.481, -10.643, 18.196], [-9.57, -9.737, 18.476], [-7.564, -14.384, 18.315], [-4.767, -13.478, 18.357], [-2.034, -12.572, 17.456], [-5.176, -16.434, 18.51], [-2.462, -15.348, 18.393], [-5.731, -19.178, 17.617], [-2.909, -18.21, 17.713], [-0.181, -17.263, 18.17], [-6.917, -8.639, 18.389], [-0.573, -20.051, 18.505], [-6.167, -10.276, 21.099], [-3.439, -9.327, 21.099], [-8.528, -8.378, 21.099], [-6.533, -13.125, 21.099], [-3.806, -12.175, 21.099], [-8.895, -11.226, 21.099], [-4.172, -15.023, 21.099], [-1.444, -14.074, 21.099], [-4.538, -17.871, 21.099], [-1.811, -16.922, 21.099], [-6.9, -15.973, 21.099], [-2.177, -19.77, 21.099], [0.551, -18.821, 21.099], [-7.198, -11.542, 23.885], [-4.47, -10.593, 23.885], [-9.56, -9.644, 23.885], [-7.565, -14.39, 23.885], [-4.837, -13.441, 23.885], [-2.109, -12.492, 23.885], [-5.203, -16.289, 23.885], [-2.476, -15.34, 23.885], [-5.57, -19.137, 23.885], [-2.842, -18.188, 23.885], [-0.114, -17.238, 23.885], [-6.832, -8.694, 23.885], [-0.481, -20.086, 23.885]]}, "work_of_adhesion_is_capped": "The calculated work to part is larger than the metal's own work of cohesion, so the work of adhesion is the latter. The work to part is the interface's, and a margin of under about 0.1 J/m² doesn't settle which would break first.", "run_times": ["search of a film's placings with PET-MAD (100 atoms): 79 s on 16 vCPUs (AMD EPYC).", "r²SCAN+rVV10 relaxation of a slab, 5 runs (48 to 100 atoms): 116 to 567 s each on 16 vCPUs (AMD EPYC, Intel Xeon)."]}